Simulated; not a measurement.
{"formula": "ScNbRh2Bi2", "space_group": "Pmn2_1", "property": "elastic stiffness", "method": {"name": "r²SCAN, from the stresses under strains of about 1% with the atoms relaxed, at 0 K", "program": "dft", "known_error": "In our tests of r²SCAN on semiconductors and insulators without moments, the bulk modulus was typically 6% from the measured one (167 crystals), and the shear modulus 4%, mostly too high (57)."}, "notes": ["The constants are the independent ones, in Voigt's notation, with x along a and y in the plane of a and b.", "The first three moduli are a polycrystal's, as Hill's means of Reuss's and Voigt's bounds, and they give the sound speeds and the Debye temperature. The hydrostatic bulk modulus is a single crystal's, in the limit of zero pressure. The minimum conductivity is Cahill's estimate of what vibrations alone would carry in the same solid fully disordered, at high temperature, and isn't the crystal's.", "An elastically stable crystal can still have unstable vibrations.", "The values leave out spin–orbit coupling."], "caution": "The crystal's structure or ground state is in some doubt; see the notes after the results.", "structure": {"cell": {"a": 4.485, "b": 8.958, "c": 6.336}, "sites": [["Sc", "2a", 0, 0.1241, 0], ["Nb", "2a", 0, 0.6238, 0.0224], ["Rh", "2a", 0, 0.3874, 0.28], ["Rh", "2a", 0, 0.8593, 0.2446], ["Bi", "2a", 0, 0.12, 0.4971], ["Bi", "2a", 0, 0.6309, 0.5289]], "relaxed_in": "r²SCAN", "starting_structure": "a calculated one from the Open Quantum Materials Database"}, "values": {"bulk_modulus_GPa": 129, "shear_modulus_GPa": 52.7, "young_modulus_GPa": 139, "poisson_ratio": 0.32, "elastically_stable": true, "elastic_constants_GPa": {"C11": 200, "C12": 93.1, "C13": 93.5, "C22": 197, "C23": 93.6, "C33": 201, "C44": 53.5, "C55": 52.5, "C66": 51.6}, "density_g_per_cm3": 9.94, "hydrostatic_bulk_modulus_GPa": 129, "bulk_modulus_bounds_GPa": [129, 129], "shear_modulus_bounds_GPa": [52.6, 52.7], "universal_anisotropy_index": 0.01, "bulk_over_shear_modulus": 2.44, "young_moduli_along_x_y_z_GPa": [140, 138, 141], "linear_compressibilities_along_x_y_z_per_TPa": [2.59, 2.65, 2.53], "longitudinal_sound_speed_km_per_s": 4.47, "transverse_sound_speed_km_per_s": 2.3, "mean_sound_speed_km_per_s": 2.58, "debye_temperature_K": 277, "minimum_lattice_thermal_conductivity_W_per_m_K": 0.66}, "ground_state": {"method": "r²SCAN", "program": "dft", "energy_above_hull_meV_per_atom": 0, "magnetic_order": "none"}, "notes_on_the_results": {"notes": ["The remaining notes are on the crystal's structure and ground state.", "Spin–orbit coupling narrows the gap in r²SCAN little, if at all. In our tests on such compounds of Pb, Bi or Po, that gap was typically 20 to 30% narrower than HSE06's, which may itself be too wide."]}, "run_times": {"this_property": ["r²SCAN relaxation in a fixed cell for the elastic constants, 7 runs (12 atoms, 210 k-points): from 32 s (4 steps) to 64 s (5 steps) on 16 vCPUs (AMD EPYC), summing to 5.4 min."]}}